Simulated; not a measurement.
{"material": "amorphous Ta₀.₆Al₀.₄O₂.₁ on SiGe", "family": "amorphous insulators on silicon, germanium and other cubic channels", "design": {"channel": "SiGe", "host": "Ta", "guest": "Al", "share": 0.4, "nitrogen": 0}, "what": "one periodic stack of amorphous Ta₀.₆Al₀.₄O₂.₁ and SiGe(001), with two interfaces", "formula": "Al16Ta24Ge44O100Si44", "method": "A stack is periodic, with two abrupt interfaces on SiGe(001), and has no native oxide, interlayer, hydrogen or fixed charge. The insulator has just enough extra anions to take the electrons of the faces' cut bonds. The channel is an unstrained, ordered cell of eight atoms, and not a random alloy. The insulator was melted and quenched between the faces by the learned potential PET-MAD, with every mass set to 25 u, under restraints that keep the channel whole, its back bonds free of anions, the anions apart and the film unpolarised. Then r²SCAN relaxed it for up to about eight steps at one k-point, with the channel's inner planes held, and lined up the two sides by the potentials at their atoms. The insulator's edges are medians over 6 cells of the glass alone, which PET-MAD quenched and r²SCAN relaxed. They are from PBE0 with 1/ε∞ of exact exchange, in one snapshot of PET-MAD's zero-point and 300 K vibrations. The channel's edges are HSE06's at r²SCAN's lattice, with the valence edge raised as spin–orbit coupling raises r²SCAN's. The code is our DFT code, but for the channel's lattice and spin–orbit shift and the glass's ε∞, which are VASP's.", "check_against_measurements": {"summary": "This method failed its check, against internal photoemission from one group on 12 channels and photoemission from seven groups on silicon. Between channels, a change in the insulator's conduction edge over the channel's valence edge was 0.68 eV off (root mean square), where 0.5 was allowed and predicting no change gives 0.70. A change of insulator was 0.69 eV off for electrons, against 0.64, and 0.87 for holes, against 0.92. Without silica, both were about twice as far off as predicting no change. Against internal photoemission, the conduction edges of insulators other than silica lay 0.5 eV too low on silicon, on average, and 0.5 eV too high on germanium. Barriers for holes were 0.7 eV too high on average, and Al₂O₃'s and HfO₂'s on silicon 0.9 to 2.3 eV too high. Nine of the alloy channels weren't compared, SiGe among them. The channel's gap, which the barrier for electrons subtracts, is unchecked, as are the density, the permittivity and the bonds.", "properties": {}}, "caveats": ["The potential feels no long-range field, and it sets where the ions near the interface end up, and so the interface's dipole. Melting eight pairs again in r²SCAN moved their mean barriers by up to 0.7 eV, and the standard errors leave that out.", "A stack has a gap if r²SCAN gives it over 0.3 eV at its one k-point. The others are averaged in, and the mean is unsound if they are the majority.", "By our own rule, a cell is partly crystallised if its cations' strongest Bragg peak is over half a perfect crystal's. Glassy ones have 0.15 to 0.4 of it, and some lie between.", "The hybrid's gaps of these glasses can miss those of real films by about 2 eV either way. Silica's is 9.9 eV against a measured 8.9 (Afanas'ev and Stesmans, 2000)."], "this_stack": {"electron_barrier_ev": 0.744, "hole_barrier_ev": 4.744, "r2scan_gap_at_one_k_point_ev": 0.793}, "mean_of_all_stacks": {"electron_barrier_ev": 1.438, "hole_barrier_ev": 4.049, "percent_with_a_gap": 100.0}, "partly_crystallised": false, "strongest_bragg_peak_of_the_cations": 0.218, "mean_atom_of_the_channel_faces": {"bonds_to_insulator_anions": 2.125, "bonds_to_insulator_cations": 0.0, "bonds_along_the_face": 0.0, "share_with_under_four_bonds": 0.0}, "largest_force_left_ev_angstrom": 0.112, "quench_ps": 14.4, "structure_from_learned_potential": {"lattice_angstrom": [[11.106, 0.0, 0.0], [0.0, 11.106, 0.0], [0.0, 0.0, 32.323]], "sites_fractional": [["Si", 0.0233, 0.0066, 0.4277], ["Ge", 0.2183, 0.2317, 0.4314], ["Si", 0.0176, 0.5263, 0.4243], ["Ge", 0.2261, 0.7354, 0.4244], ["Si", 0.5262, 0.0322, 0.4323], ["Ge", 0.7325, 0.2505, 0.4306], ["Si", 0.5072, 0.5522, 0.4371], ["Ge", 0.7373, 0.7386, 0.4246], ["Si", 0.1169, 0.3762, 0.3863], ["Ge", 0.3797, 0.1298, 0.3899], ["Si", 0.1214, 0.8782, 0.3822], ["Ge", 0.378, 0.6295, 0.3848], ["Si", 0.6054, 0.3901, 0.3925], ["Ge", 0.8785, 0.126, 0.3897], ["Si", 0.618, 0.8859, 0.3874], ["Ge", 0.8786, 0.6278, 0.3824], ["Si", 0.9997, 0.2483, 0.3442], ["Ge", 0.2534, 0.005, 0.344], ["Si", 0.0026, 0.7518, 0.3414], ["Ge", 0.249, 0.4984, 0.3441], ["Si", 0.502, 0.2552, 0.346], ["Ge", 0.7492, 0.0037, 0.3447], ["Si", 0.504, 0.7547, 0.3436], ["Ge", 0.7416, 0.4976, 0.3452], ["Si", 0.1223, 0.125, 0.3007], ["Ge", 0.3778, 0.375, 0.3007], ["Si", 0.1223, 0.625, 0.3007], ["Ge", 0.3778, 0.875, 0.3007], ["Si", 0.6223, 0.125, 0.3007], ["Ge", 0.8778, 0.375, 0.3007], ["Si", 0.6223, 0.625, 0.3007], ["Ge", 0.8778, 0.875, 0.3007], ["Si", 0.0027, 0.0, 0.2577], ["Ge", 0.2472, 0.25, 0.2577], ["Si", 0.0027, 0.5, 0.2577], ["Ge", 0.2472, 0.75, 0.2577], ["Si", 0.5027, 0.0, 0.2577], ["Ge", 0.7472, 0.25, 0.2577], ["Si", 0.5027, 0.5, 0.2577], ["Ge", 0.7472, 0.75, 0.2577], ["Si", 0.1223, 0.375, 0.2147], ["Ge", 0.3778, 0.125, 0.2147], ["Si", 0.1223, 0.875, 0.2147], ["Ge", 0.3778, 0.625, 0.2147], ["Si", 0.6223, 0.375, 0.2147], ["Ge", 0.8778, 0.125, 0.2147], ["Si", 0.6223, 0.875, 0.2147], ["Ge", 0.8778, 0.625, 0.2147], ["Si", 0.0027, 0.25, 0.1718], ["Ge", 0.2472, 0.0, 0.1718], ["Si", 0.0027, 0.75, 0.1718], ["Ge", 0.2472, 0.5, 0.1718], ["Si", 0.5027, 0.25, 0.1718], ["Ge", 0.7472, 0.0, 0.1718], ["Si", 0.5027, 0.75, 0.1718], ["Ge", 0.7472, 0.5, 0.1718], ["Si", 0.1223, 0.125, 0.1289], ["Ge", 0.3778, 0.375, 0.1289], ["Si", 0.1223, 0.625, 0.1289], ["Ge", 0.3778, 0.875, 0.1289], ["Si", 0.6223, 0.125, 0.1289], ["Ge", 0.8778, 0.375, 0.1289], ["Si", 0.6223, 0.625, 0.1289], ["Ge", 0.8778, 0.875, 0.1289], ["Si", 0.0044, 0.0009, 0.0837], ["Ge", 0.251, 0.2463, 0.0866], ["Si", 0.0015, 0.4987, 0.0856], ["Ge", 0.2527, 0.7504, 0.0841], ["Si", 0.5065, 0.9951, 0.0868], ["Ge", 0.747, 0.2529, 0.0853], ["Si", 0.5024, 0.496, 0.085], ["Ge", 0.7526, 0.7462, 0.086], ["Si", 0.1148, 0.3628, 0.0455], ["Ge", 0.4098, 0.145, 0.0465], ["Si", 0.1383, 0.885, 0.0396], ["Ge", 0.3795, 0.6174, 0.0413], ["Si", 0.6198, 0.3726, 0.0401], ["Ge", 0.885, 0.1384, 0.0415], ["Si", 0.6198, 0.8619, 0.0443], ["Ge", 0.8862, 0.6305, 0.0412], ["Si", 0.045, 0.2168, 0.9899], ["Ge", 0.2801, 0.0326, 0.9981], ["Si", 0.0395, 0.7337, 0.0004], ["Ge", 0.2235, 0.5056, 0.0024], ["Si", 0.5572, 0.2303, 0.9869], ["Ge", 0.7281, 0.0122, 0.0056], ["Si", 0.5201, 0.7224, 0.9989], ["Ge", 0.7361, 0.5219, 0.999], ["O", 0.2367, 0.277, 0.6768], ["Ta", 0.5907, 0.0377, 0.7645], ["Ta", 0.5903, 0.7599, 0.8252], ["Ta", 0.9166, 0.1421, 0.773], ["O", 0.6886, 0.1505, 0.5598], ["O", 0.2644, 0.4321, 0.9563], ["O", 0.631, 0.3779, 0.8727], ["O", 0.8724, 0.301, 0.895], ["Ta", 0.4518, 0.3397, 0.7631], ["Al", 0.3524, 0.6775, 0.5072], ["O", 0.9435, 0.4719, 0.4637], ["O", 0.7409, 0.0494, 0.6736], ["O", 0.9176, 0.0194, 0.8161], ["O", 0.4694, 0.9728, 0.4722], ["O", 0.097, 0.9909, 0.9009], ["Al", 0.7024, 0.635, 0.7348], ["O", 0.6004, 0.5509, 0.7036], ["O", 0.3361, 0.2527, 0.5917], ["O", 0.3061, 0.2444, 0.7835], ["O", 0.7413, 0.7612, 0.7044], ["O", 0.778, 0.3006, 0.4832], ["O", 0.4049, 0.3789, 0.8452], ["O", 0.5706, 0.3616, 0.5673], ["O", 0.6757, 0.2698, 0.9578], ["O", 0.81, 0.5334, 0.7449], ["O", 0.8125, 0.0583, 0.4956], ["Ta", 0.2721, 0.2825, 0.8441], ["O", 0.1631, 0.9689, 0.7355], ["O", 0.6255, 0.6333, 0.9818], ["Al", 0.4323, 0.8847, 0.9221], ["O", 0.1935, 0.6979, 0.78], ["O", 0.1412, 0.7502, 0.707], ["Al", 0.9279, 0.4143, 0.9294], ["O", 0.9974, 0.5227, 0.898], ["Ta", 0.6154, 0.4282, 0.6679], ["O", 0.1503, 0.3922, 0.8448], ["Al", 0.2929, 0.2813, 0.9501], ["O", 0.7778, 0.9689, 0.9531], ["O", 0.5761, 0.6523, 0.5696], ["O", 0.9912, 0.8107, 0.9594], ["O", 0.6129, 0.6993, 0.7742], ["O", 0.3513, 0.4906, 0.7609], ["O", 0.2591, 0.216, 0.9005], ["O", 0.4372, 0.5649, 0.4805], ["O", 0.1948, 0.1776, 0.9804], ["O", 0.8793, 0.2982, 0.7841], ["Ta", 0.535, 0.1966, 0.5714], ["Ta", 0.8468, 0.1774, 0.6675], ["O", 0.7108, 0.8621, 0.5441], ["O", 0.8045, 0.48, 0.9525], ["O", 0.8294, 0.8562, 0.6308], ["Ta", 0.7134, 0.265, 0.9019], ["O", 0.5803, 0.8413, 0.63], ["O", 0.021, 0.3264, 0.9592], ["O", 0.8983, 0.2815, 0.5491], ["O", 0.9867, 0.3075, 0.6435], ["Al", 0.5428, 0.4654, 0.8415], ["O", 0.9919, 0.5258, 0.804], ["Al", 0.4046, 0.9571, 0.5204], ["O", 0.9555, 0.9048, 0.5518], ["O", 0.498, 0.9945, 0.5641], ["O", 0.8575, 0.9195, 0.8862], ["O", 0.3901, 0.0078, 0.7554], ["Ta", 0.9622, 0.9568, 0.9329], ["Ta", 0.8542, 0.9018, 0.5069], ["O", 0.7953, 0.7717, 0.4739], ["O", 0.3114, 0.8801, 0.8831], ["Ta", 0.7056, 0.8797, 0.6673], ["Al", 0.1107, 0.8288, 0.756], ["Al", 0.9196, 0.4456, 0.7639], ["Al", 0.9619, 0.8522, 0.6022], ["O", 0.9802, 0.9214, 0.465], ["O", 0.1766, 0.9071, 0.8073], ["O", 0.1199, 0.2118, 0.567], ["Al", 0.7888, 0.1892, 0.5222], ["O", 0.5367, 0.1925, 0.7776], ["O", 0.2337, 0.7085, 0.6211], ["O", 0.737, 0.306, 0.6773], ["O", 0.0429, 0.7441, 0.8501], ["O", 0.126, 0.6267, 0.9835], ["Al", 0.9884, 0.234, 0.5934], ["O", 0.2489, 0.6136, 0.542], ["O", 0.9434, 0.1443, 0.7135], ["O", 0.0216, 0.4993, 0.5466], ["O", 0.2276, 0.2733, 0.4856], ["O", 0.444, 0.2541, 0.9573], ["O", 0.753, 0.0757, 0.7594], ["Al", 0.6381, 0.507, 0.5721], ["Ta", 0.918, 0.85, 0.8272], ["Ta", 0.2321, 0.0599, 0.7796], ["O", 0.4359, 0.1966, 0.524], ["O", 0.3319, 0.926, 0.6685], ["O", 0.6335, 0.623, 0.4388], ["Ta", 0.1982, 0.829, 0.6583], ["O", 0.4803, 0.3206, 0.7057], ["O", 0.12, 0.619, 0.4394], ["Ta", 0.0767, 0.56, 0.851], ["O", 0.5678, 0.4309, 0.7886], ["O", 0.0217, 0.4082, 0.7224], ["O", 0.2173, 0.5284, 0.6927], ["O", 0.1167, 0.1103, 0.442], ["Ta", 0.2798, 0.6226, 0.7355], ["O", 0.2636, 0.0298, 0.5267], ["O", 0.2689, 0.0938, 0.8402], ["O", 0.4549, 0.4363, 0.6391], ["O", 0.0892, 0.1539, 0.7808], ["O", 0.8977, 0.1219, 0.6154], ["O", 0.5898, 0.0855, 0.9897], ["O", 0.7613, 0.5125, 0.5367], ["O", 0.6909, 0.4966, 0.6237], ["O", 0.6228, 0.1367, 0.4438], ["Ta", 0.2607, 0.1929, 0.5356], ["O", 0.2408, 0.6219, 0.8588], ["Ta", 0.2607, 0.7788, 0.838], ["O", 0.4446, 0.7889, 0.9631], ["Al", 0.2467, 0.0422, 0.8945], ["O", 0.569, 0.9397, 0.7137], ["O", 0.9896, 0.0894, 0.9673], ["O", 0.4288, 0.8002, 0.5334], ["Ta", 0.1131, 0.3957, 0.6751], ["O", 0.5209, 0.1891, 0.634], ["O", 0.5579, 0.6167, 0.8535], ["O", 0.571, 0.8812, 0.8944], ["O", 0.6839, 0.1089, 0.8843], ["O", 0.3877, 0.7425, 0.7204], ["Al", 0.7041, 0.9623, 0.9029], ["Ta", 0.1343, 0.5993, 0.5835], ["O", 0.9615, 0.818, 0.7726], ["Ta", 0.8944, 0.4351, 0.5182], ["O", 0.079, 0.9146, 0.6328], ["Al", 0.4138, 0.9004, 0.714], ["O", 0.5891, 0.9392, 0.8092], ["O", 0.3351, 0.0084, 0.9426], ["O", 0.2828, 0.7758, 0.4722], ["O", 0.7668, 0.78, 0.8314], ["Ta", 0.3866, 0.287, 0.6457], ["O", 0.0081, 0.7033, 0.5926], ["Ta", 0.5712, 0.8214, 0.5708], ["O", 0.1406, 0.4698, 0.621], ["O", 0.411, 0.777, 0.8159]]}, "structure_after_r2scan": {"lattice_angstrom": [[11.106, 0.0, 0.0], [0.0, 11.106, 0.0], [0.0, 0.0, 32.323]], "sites_fractional": [["Si", 0.019, 0.0076, 0.4264], ["Ge", 0.213, 0.2298, 0.4294], ["Si", 0.0149, 0.5251, 0.424], ["Ge", 0.2197, 0.7355, 0.4245], ["Si", 0.5223, 0.0285, 0.4318], ["Ge", 0.7245, 0.2452, 0.4286], ["Si", 0.5026, 0.5485, 0.4357], ["Ge", 0.7313, 0.733, 0.4245], ["Si", 0.1141, 0.3753, 0.386], ["Ge", 0.3761, 0.1282, 0.39], ["Si", 0.1172, 0.8771, 0.3823], ["Ge", 0.3733, 0.6319, 0.3851], ["Si", 0.602, 0.3884, 0.3925], ["Ge", 0.8736, 0.126, 0.3893], ["Si", 0.617, 0.8834, 0.3879], ["Ge", 0.8747, 0.6266, 0.3825], ["Si", 0.9976, 0.2472, 0.3437], ["Ge", 0.2509, 0.0024, 0.3437], ["Si", 0.0, 0.7499, 0.3411], ["Ge", 0.2477, 0.4974, 0.3438], ["Si", 0.4994, 0.2532, 0.3456], ["Ge", 0.7473, 0.0004, 0.3442], ["Si", 0.5022, 0.7538, 0.3435], ["Ge", 0.7395, 0.4951, 0.3446], ["Si", 0.1223, 0.125, 0.3007], ["Ge", 0.3778, 0.375, 0.3007], ["Si", 0.1223, 0.625, 0.3007], ["Ge", 0.3778, 0.875, 0.3007], ["Si", 0.6223, 0.125, 0.3007], ["Ge", 0.8778, 0.375, 0.3007], ["Si", 0.6223, 0.625, 0.3007], ["Ge", 0.8778, 0.875, 0.3007], ["Si", 0.0027, 0.0, 0.2577], ["Ge", 0.2472, 0.25, 0.2577], ["Si", 0.0027, 0.5, 0.2577], ["Ge", 0.2472, 0.75, 0.2577], ["Si", 0.5027, 0.0, 0.2577], ["Ge", 0.7472, 0.25, 0.2577], ["Si", 0.5027, 0.5, 0.2577], ["Ge", 0.7472, 0.75, 0.2577], ["Si", 0.1223, 0.375, 0.2147], ["Ge", 0.3778, 0.125, 0.2147], ["Si", 0.1223, 0.875, 0.2147], ["Ge", 0.3778, 0.625, 0.2147], ["Si", 0.6223, 0.375, 0.2147], ["Ge", 0.8778, 0.125, 0.2147], ["Si", 0.6223, 0.875, 0.2147], ["Ge", 0.8778, 0.625, 0.2147], ["Si", 0.0027, 0.25, 0.1718], ["Ge", 0.2472, 0.0, 0.1718], ["Si", 0.0027, 0.75, 0.1718], ["Ge", 0.2472, 0.5, 0.1718], ["Si", 0.5027, 0.25, 0.1718], ["Ge", 0.7472, 0.0, 0.1718], ["Si", 0.5027, 0.75, 0.1718], ["Ge", 0.7472, 0.5, 0.1718], ["Si", 0.1223, 0.125, 0.1289], ["Ge", 0.3778, 0.375, 0.1289], ["Si", 0.1223, 0.625, 0.1289], ["Ge", 0.3778, 0.875, 0.1289], ["Si", 0.6223, 0.125, 0.1289], ["Ge", 0.8778, 0.375, 0.1289], ["Si", 0.6223, 0.625, 0.1289], ["Ge", 0.8778, 0.875, 0.1289], ["Si", 0.0036, 0.0004, 0.0843], ["Ge", 0.2504, 0.2462, 0.0869], ["Si", 0.0024, 0.4975, 0.086], ["Ge", 0.254, 0.7484, 0.0847], ["Si", 0.5045, 0.9964, 0.0869], ["Ge", 0.7486, 0.2517, 0.0849], ["Si", 0.5028, 0.4946, 0.0849], ["Ge", 0.7522, 0.7466, 0.0865], ["Si", 0.1142, 0.36, 0.0456], ["Ge", 0.4083, 0.1458, 0.0457], ["Si", 0.137, 0.8825, 0.0407], ["Ge", 0.3786, 0.6152, 0.0411], ["Si", 0.6227, 0.3726, 0.0395], ["Ge", 0.8838, 0.1324, 0.0408], ["Si", 0.6181, 0.8618, 0.045], ["Ge", 0.8865, 0.6302, 0.042], ["Si", 0.0392, 0.2147, 0.993], ["Ge", 0.2776, 0.0309, 0.9993], ["Si", 0.0402, 0.7315, 0.0025], ["Ge", 0.2226, 0.5011, 0.0031], ["Si", 0.5525, 0.2325, 0.9882], ["Ge", 0.7263, 0.009, 0.0061], ["Si", 0.5208, 0.722, 0.0005], ["Ge", 0.7378, 0.5227, 0.0001], ["O", 0.2238, 0.2646, 0.6762], ["Ta", 0.5849, 0.0252, 0.7621], ["Ta", 0.584, 0.7487, 0.8235], ["Ta", 0.9113, 0.1301, 0.7717], ["O", 0.6771, 0.1431, 0.558], ["O", 0.2578, 0.4275, 0.9562], ["O", 0.6366, 0.3661, 0.8669], ["O", 0.8695, 0.2928, 0.8965], ["Ta", 0.4426, 0.3269, 0.7605], ["Al", 0.3447, 0.6678, 0.5056], ["O", 0.94, 0.471, 0.4639], ["O", 0.7371, 0.0339, 0.6727], ["O", 0.9132, 0.0113, 0.8155], ["O", 0.4675, 0.9659, 0.4718], ["O", 0.0915, 0.9792, 0.8994], ["Al", 0.6946, 0.6218, 0.7336], ["O", 0.5989, 0.5307, 0.7025], ["O", 0.323, 0.2491, 0.5887], ["O", 0.3014, 0.233, 0.783], ["O", 0.7306, 0.7461, 0.7023], ["O", 0.7752, 0.2941, 0.4819], ["O", 0.4026, 0.3669, 0.8451], ["O", 0.5605, 0.3534, 0.5663], ["O", 0.6643, 0.2731, 0.9547], ["O", 0.8035, 0.5273, 0.7486], ["O", 0.8028, 0.0488, 0.4944], ["Ta", 0.2696, 0.2711, 0.8447], ["O", 0.1548, 0.9571, 0.7355], ["O", 0.6268, 0.634, 0.9834], ["Al", 0.4294, 0.8793, 0.9227], ["O", 0.1868, 0.6867, 0.7795], ["O", 0.1323, 0.7392, 0.7068], ["Al", 0.9226, 0.4071, 0.9306], ["O", 0.995, 0.5115, 0.8976], ["Ta", 0.6042, 0.4139, 0.6642], ["O", 0.1499, 0.3825, 0.8452], ["Al", 0.2861, 0.2762, 0.9511], ["O", 0.7755, 0.9649, 0.9527], ["O", 0.5703, 0.6451, 0.5684], ["O", 0.9896, 0.8069, 0.9611], ["O", 0.6041, 0.6897, 0.7722], ["O", 0.3422, 0.4788, 0.759], ["O", 0.2556, 0.2066, 0.9009], ["O", 0.43, 0.5566, 0.4794], ["O", 0.1903, 0.1736, 0.9821], ["O", 0.8716, 0.285, 0.7839], ["Ta", 0.5226, 0.1867, 0.569], ["Ta", 0.8398, 0.1648, 0.6655], ["O", 0.7011, 0.8575, 0.5424], ["O", 0.8049, 0.4825, 0.953], ["O", 0.8228, 0.8391, 0.629], ["Ta", 0.7101, 0.2562, 0.9004], ["O", 0.5718, 0.8352, 0.628], ["O", 0.0149, 0.3208, 0.9606], ["O", 0.8868, 0.2694, 0.5481], ["O", 0.975, 0.2964, 0.6413], ["Al", 0.54, 0.452, 0.839], ["O", 0.9905, 0.5092, 0.8034], ["Al", 0.3926, 0.9459, 0.5177], ["O", 0.9481, 0.8933, 0.551], ["O", 0.4842, 0.9886, 0.5623], ["O", 0.8541, 0.908, 0.8858], ["O", 0.3826, 0.9964, 0.7531], ["Ta", 0.9587, 0.9511, 0.9341], ["Ta", 0.8523, 0.8941, 0.5046], ["O", 0.7963, 0.761, 0.474], ["O", 0.3081, 0.869, 0.8834], ["Ta", 0.6986, 0.8656, 0.6649], ["Al", 0.1027, 0.8168, 0.7559], ["Al", 0.9119, 0.4325, 0.764], ["Al", 0.9553, 0.8362, 0.6004], ["O", 0.9777, 0.9216, 0.4643], ["O", 0.1713, 0.8967, 0.8068], ["O", 0.1101, 0.1974, 0.5654], ["Al", 0.7781, 0.1799, 0.52], ["O", 0.5311, 0.1806, 0.7741], ["O", 0.2246, 0.6925, 0.6217], ["O", 0.7256, 0.2908, 0.6737], ["O", 0.0376, 0.7336, 0.8492], ["O", 0.1264, 0.6251, 0.9852], ["Al", 0.9782, 0.2218, 0.591], ["O", 0.2439, 0.6022, 0.5417], ["O", 0.9358, 0.132, 0.712], ["O", 0.0143, 0.4807, 0.5472], ["O", 0.2192, 0.2738, 0.4843], ["O", 0.4368, 0.2503, 0.9586], ["O", 0.7478, 0.0622, 0.7584], ["Al", 0.6295, 0.4989, 0.5696], ["Ta", 0.9112, 0.8409, 0.8281], ["Ta", 0.2263, 0.0485, 0.7788], ["O", 0.4248, 0.1917, 0.5219], ["O", 0.3225, 0.9147, 0.667], ["O", 0.6277, 0.6212, 0.4418], ["Ta", 0.1899, 0.8153, 0.6574], ["O", 0.4677, 0.3088, 0.7032], ["O", 0.1168, 0.6164, 0.4407], ["Ta", 0.0728, 0.5479, 0.8506], ["O", 0.558, 0.4191, 0.7857], ["O", 0.0068, 0.3923, 0.7211], ["O", 0.199, 0.5165, 0.6935], ["O", 0.114, 0.1078, 0.4426], ["Ta", 0.2697, 0.612, 0.7346], ["O", 0.2542, 0.0226, 0.5235], ["O", 0.2619, 0.0832, 0.8398], ["O", 0.4414, 0.4296, 0.6379], ["O", 0.0845, 0.1445, 0.7792], ["O", 0.8909, 0.1079, 0.614], ["O", 0.593, 0.0887, 0.9902], ["O", 0.7552, 0.5033, 0.5358], ["O", 0.6812, 0.4875, 0.6216], ["O", 0.617, 0.1341, 0.4454], ["Ta", 0.249, 0.1854, 0.5323], ["O", 0.2359, 0.6129, 0.8586], ["Ta", 0.2542, 0.7705, 0.8389], ["O", 0.4453, 0.7858, 0.9639], ["Al", 0.2398, 0.0332, 0.8951], ["O", 0.5616, 0.9269, 0.7117], ["O", 0.9915, 0.0832, 0.9666], ["O", 0.4197, 0.791, 0.5327], ["Ta", 0.1003, 0.3824, 0.674], ["O", 0.505, 0.1829, 0.6321], ["O", 0.5542, 0.6043, 0.8509], ["O", 0.567, 0.8748, 0.894], ["O", 0.6844, 0.0986, 0.8836], ["O", 0.3789, 0.7305, 0.7184], ["Al", 0.7023, 0.9529, 0.9028], ["Ta", 0.1261, 0.5815, 0.5814], ["O", 0.9543, 0.81, 0.7731], ["Ta", 0.8849, 0.423, 0.516], ["O", 0.0685, 0.8988, 0.6325], ["Al", 0.4063, 0.8884, 0.7117], ["O", 0.5812, 0.9285, 0.8072], ["O", 0.33, 0.0015, 0.9423], ["O", 0.2748, 0.7728, 0.4735], ["O", 0.7598, 0.7696, 0.8303], ["Ta", 0.3703, 0.2805, 0.6427], ["O", 0.0024, 0.6874, 0.5918], ["Ta", 0.563, 0.8143, 0.5683], ["O", 0.1389, 0.4552, 0.6206], ["O", 0.404, 0.7668, 0.816]]}, "definitions": "The barrier for holes is the channel's valence edge less the insulator's, and that for electrons is the insulator's conduction edge less the channel's. By our own rule, the glass's valence edge passes over one filled level for every 20 anions, which in oxides usually puts it 0.2 to 0.7 eV under the highest, and with nitrogen can put it further. Its conduction edge passes over up to as many empty levels that are spread over fewer than ten atoms.", "run_times": ["r²SCAN and HSE06 on the channel's crystal in our DFT code (8 atoms): 40 s on 16 vCPUs (AMD EPYC).", "melt, quench and vibrations of the glass with PET-MAD, 6 runs (105 atoms): 1,544 to 1,998 s each on 4 vCPUs (AMD EPYC, Intel Xeon).", "r²SCAN relaxation of the glass in our DFT code, 6 runs (105 atoms): 143 to 488 s each on 16 vCPUs (AMD EPYC).", "levels of the glass in our DFT code, once with HSE06 and twice with dielectric-dependent PBE0, 6 runs (105 atoms): 181 to 343 s each on 16 vCPUs (AMD EPYC).", "melt and quench of the insulator on the channel with PET-MAD, 10 runs (228 atoms): 685 to 3,094 s each on 16 vCPUs (AMD EPYC, Intel Xeon).", "r²SCAN relaxation of the stack in our DFT code, 10 runs (228 atoms): 155 to 822 s each on 16 vCPUs (AMD EPYC, Intel Xeon)."]}